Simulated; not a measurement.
{"formula": "ZrB2", "space_group": "P6/mmm", "property": "relaxed structure and ground state", "method": {"name": "r²SCAN+rVV10", "program": "dft", "in_general": "The crystal is relaxed with density functional theory in a plane-wave PAW code, using r²SCAN+rVV10, with spin. That is r²SCAN, a meta-GGA functional, with the nonlocal rVV10 term for dispersion forces. DFT starts from a learned potential's guess (PET-MAD or PET-OMat) where that lies near the starting structure, and from the starting structure too where the guess goes far. A few collinear magnetic orders are tried wherever a moment survives, and the relaxation keeps the starting symmetry unless such an order lowers it. All this is at 0 K, for perfectly ordered crystals, without zero-point energy, spin–orbit coupling or a Hubbard U."}, "values": {"volume_Å3_per_atom": 10.24, "density_g_per_cm3": 6.1, "formation_energy_eV_per_atom": -1.085, "cohesive_energy_eV_per_atom": 7.28, "band_gap_eV": 0.0, "magnetic_order": "none"}, "structure": {"cell": {"a": 3.164, "c": 3.544}, "sites": [["Zr", "1a", 0, 0, 0], ["B", "2d", "1/3", "2/3", 0.5]], "relaxed_in": "r²SCAN+rVV10", "starting_structure": "a measured one from the Crystallography Open Database", "before_relaxation": {"space_group": "P6/mmm", "cell": {"a": 3.165, "c": 3.52}, "sites": [["Zr", "1a", 0, 0, 0], ["B", "2d", "1/3", "2/3", 0.5]]}}, "measured": ["Measured at an unlisted temperature: a = 3.165 Å and c = 3.520 Å (Inorganic Materials (USSR) 8, 669, 1972; COD 1510856). The relaxed volume is 0.6% larger."], "notes_on_the_results": {"notes": ["Relaxed ZrB₂: space group P6/mmm, 3 atoms in the primitive cell, 10.24 Å³ per atom, 6.10 g/cm³", "Neighbours: Zr has 12 B at 2.55 Å and 8 Zr (6 at 3.16 and 2 at 3.54 Å). B has 3 B at 1.83 Å and 6 Zr at 2.55 Å.", "Formation energy: −1.085 eV per atom, from ω-Zr (space group P6/mmm, lower in r²SCAN+rVV10 than its usual form) and α-rhombohedral B (space group R-3m).", "Cohesive energy: 7.28 eV per atom, from free atoms. The elements' own are Zr 5.98, B 6.30. The calculated values leave out spin–orbit coupling.", "Magnetism: no moments. No lower state came from starting with parallel spins.", "Band gap (r²SCAN+rVV10): none, so it is a metal. Its electrons could fill whole bands, but these overlap the next by at least 1.15 eV. The density of states at the Fermi level, averaged over about 0.1 eV, is 0.09 per eV per atom."]}, "run_times": {"this_calculation": ["r²SCAN+rVV10 single point, 4 runs (3 atoms): from 1 s (1,210 k-points, light settings) to 5 s (1,210 k-points, spin-polarised, light settings) on 4 vCPUs (AMD EPYC), summing to 13 s.", "r²SCAN+rVV10 relaxation (3 atoms, 1,584 k-points, 5 steps): 6 s on 4 vCPUs (AMD EPYC).", "r²SCAN+rVV10 relaxation (3 atoms, 8,379 k-points, 6 steps): 6 s on 16 vCPUs (AMD EPYC).", "r²SCAN+rVV10 single point with band energies (3 atoms, 1,617 k-points, bands at 500 k-points): 3 s on 4 vCPUs (AMD EPYC).", "Together these used 3.1 vCPU-minutes."]}}